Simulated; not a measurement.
{"material": "amorphous Ga₀.₉Y₀.₁O₁.₅ on monolayer WSe₂", "family": "amorphous insulators on monolayer channels", "design": {"channel": "WSe2", "host": "Ga", "guest": "Y", "share": 0.1, "nitrogen": 0}, "what": "band alignment of amorphous Ga₀.₉Y₀.₁O₁.₅ and monolayer WSe₂, as the mean of 16 stacks", "method": "A stack is periodic, with one perfect trigonal prismatic sheet of 12 formula units between the two faces of a film of the insulator. The film was melted and quenched alone by the learned potential PET-MAD, with every mass set to 25 u, and four hydrogens on each face, which extra anions balance (two H₂O in an oxide). Restraints kept it within 21 Å, the anions apart, and each hydrogen on an anion near its face. That potential, with D3's dispersion, laid the sheet on the film and set the stack's height. Then r²SCAN+rVV10 relaxed its atoms for up to about eight steps at Γ, and r²SCAN at one other k-point lined up the sheet and the film's middle by the potentials at their atoms. The insulator's edges are medians over 6 cells of the glass alone, which PET-MAD quenched and r²SCAN relaxed. They are from PBE0 with 1/ε∞ of exact exchange, in one snapshot of PET-MAD's zero-point and 300 K vibrations. The sheet is cut from the 2H crystal, as r²SCAN+rVV10 relaxes that. Its edges are the free sheet's in HSE06, each moved as spin–orbit coupling moves r²SCAN's. The code is our DFT code, but for the crystal, the spin–orbit shifts and the glass's ε∞, which are VASP's. The optical permittivity is from r²SCAN in VASP.", "check_against_measurements": {"summary": "This method failed its check, against 20 barriers for holes by photoemission on MoS₂ and WS₂ of one or more layers. A change of insulator was 1.31 eV off (root mean square), where 0.5 was allowed and predicting no change gives 1.28. The values were 1.0 eV off, and the worst, one each of TiO₂ and ZnO, 2.5 eV. Three changes of channel on silica were 0.95 eV off, against 0.57. Six conduction edges by internal photoemission were from 0.4 eV too low to 1.4 eV too high. These figures are from before hydrogen was tethered to the anions in the melt. The channel's gap, which the barrier for electrons subtracts, is unchecked, as are the density, the permittivity and the bonds.", "properties": {}}, "caveats": ["The barriers rest on the dipoles of the film's faces, which the potential and the assumed amount of hydrogen set, and the standard errors leave that out. The potential feels no long-range field, and nothing keeps a film unpolarised. So a stack's barriers are for the film's middle, between faces whose own can differ by 2 eV. An insulator that is grown on a sheet may meet it quite differently, and its screening of the sheet's gap isn't included.", "A stack has a gap if r²SCAN gives it over 0.3 eV at its one k-point. The others are averaged in, and the mean is unsound if they are the majority.", "By our own rule, a cell is partly crystallised if its cations' strongest Bragg peak is over half a perfect crystal's. Glassy ones have 0.15 to 0.4 of it, and some lie between.", "The hybrid's gaps of these glasses can miss those of real films by about 2 eV either way. Silica's is 9.9 eV against a measured 8.9 (Afanas'ev and Stesmans, 2000).", "The quick quench leaves defects in some films, such as molecules of water, or silicon with under four anions."], "percent_of_stacks_with_a_gap": 100.0, "channel_gap_ev": 1.763, "values": {"electron_barrier_ev": -0.143, "hole_barrier_ev": 3.255, "insulator_gap_ev": 4.875, "density_g_cm3": 4.998, "optical_permittivity": 3.418}, "standard_errors_of_sampling": {"electron_barrier_ev": 0.088, "hole_barrier_ev": 0.104, "insulator_gap_ev": 0.067, "density_g_cm3": 0.055, "optical_permittivity": 0.03}, "standard_deviation_between_stacks_ev": 0.343, "with_the_glass_edges_from": {"r2scan": {"electron_barrier_ev": -0.858, "hole_barrier_ev": 1.916}, "hse06": {"electron_barrier_ev": -0.52, "hole_barrier_ev": 2.709}, "dielectric_dependent_pbe0_at_rest": {"electron_barrier_ev": -0.045, "hole_barrier_ev": 3.405}}, "partly_crystallised_but_counted_with_the_rest": {"stacks": "0 of 16", "cells_of_the_glass": "0 of 6"}, "estimate_for_four_sheets": {"how": "No such stack was calculated. Four free sheets' edges are placed by the potentials at their outermost sheet's atoms, in the monolayer's line-up. They are from a 6×6 k-mesh, which can widen the gap by about 0.1 eV.", "electron_barrier_ev": -0.027, "hole_barrier_ev": 3.312, "channel_gap_ev": 1.59}, "definitions": "The barrier for holes is the channel's valence edge less the insulator's, and that for electrons is the insulator's conduction edge less the channel's. By our own rule, the glass's valence edge passes over one filled level for every 20 anions, which in oxides usually puts it 0.2 to 0.7 eV under the highest, and with nitrogen can put it further. Its conduction edge passes over up to as many empty levels that are spread over fewer than ten atoms.", "run_times": ["r²SCAN and HSE06 on the channel in our DFT code, 2 runs (3 to 12 atoms): 24 to 45 s each on 16 vCPUs (AMD EPYC, Intel Xeon).", "melt, quench and vibrations of the glass with PET-MAD, 6 runs (120 atoms): 2,027 to 2,249 s each on 4 vCPUs (AMD EPYC).", "r²SCAN relaxation of the glass in our DFT code, 6 runs (120 atoms): 120 to 262 s each on 16 vCPUs (AMD EPYC).", "levels of the glass in our DFT code, once with HSE06 and twice with dielectric-dependent PBE0, 6 runs (120 atoms): 415 to 576 s each on 16 vCPUs (AMD EPYC, Intel Xeon).", "melt and quench of the film with PET-MAD, 16 runs (157 atoms): 1,183 to 3,235 s each on 4 vCPUs (AMD EPYC, Intel Xeon).", "relaxation of the sheet on the film with PET-MAD and D3, 16 runs (193 atoms): 450 to 908 s each on 4 vCPUs (AMD EPYC).", "r²SCAN+rVV10 relaxation of the stack in our DFT code, 16 runs (193 atoms): 82 to 272 s each on 16 vCPUs (AMD EPYC, Intel Xeon)."]}